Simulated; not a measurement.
{"formula": "Mg2B2O5", "space_group": "P2_1/c", "property": "orbital make-up of the electronic states", "method": {"name": "r²SCAN, with Löwdin's projections of the states", "program": "our DFT code", "known_error": "In our tests on 61 crystals, our DFT code and VASP agreed within 0.05 eV on a centre and 1 point on a share nine times in ten, but another choice of orbitals often changes a share by 10 to 60% of itself, and typically moves a centre by 0.1 eV, or by 0.3 for an early metal's d and 0.7 for a metal's p."}, "notes": ["Our DFT code projects the states on free atoms' orbitals, made orthogonal by Löwdin's method, and our own script averages over energy, so counts and shares are approximate.", "A shell's centre is the mean energy of the middle 80% of its filled states, over all its element's atoms, and its marks are the means around their 10% and 90% points. Its count includes its share of the bonds, so a formally empty shell has one too.", "What a shell has below the lowest energy that is counted, as in the 2s bands of N, O and F, is left out, so its count can be short.", "Energies are from the valence-band top, and states are counted down to −12 eV. A shell may have gaps between its marks, so its centre is a mean and needn't be a level. Weight in a distant band can pull a mark far out, and the centre too.", "The shares of the highest filled and the lowest empty state are means over any states that are degenerate with them. Those within 0.3 eV can differ, since a flatter band nearby can outweigh that state.", "The remaining notes are on the crystal's structure and ground state.", "The gap in r²SCAN is typically 20 to 30% too narrow, by our tests."], "caution": "Some of these results are doubtful; see the notes after them.", "structure": {"cell": {"a": 9.197, "b": 3.109, "c": 12.393, "beta": 104.95}, "sites": [["Mg", "4e", 0.1025, 0.2557, 0.4372], ["Mg", "4e", 0.352, 0.7316, 0.3549], ["B", "4e", 0.1682, 0.1624, 0.6902], ["B", "4e", 0.3572, 0.6886, 0.091], ["O", "4e", 0.0549, 0.2535, 0.0978], ["O", "4e", 0.178, 0.2328, 0.2978], ["O", "4e", 0.2587, 0.7543, 0.4887], ["O", "4e", 0.2977, -0.072, 0.6814], ["O", "4e", 0.4932, 0.232, 0.3875]], "relaxed_in": "r²SCAN", "starting_structure": "a measured one from the Crystallography Open Database"}, "values": {"filled_shells": {"B 2p": {"electrons_per_atom": 1.1, "centre_eV": -4.53, "lower_mark_eV": -7.2, "upper_mark_eV": -2.4}, "O 2p": {"electrons_per_atom": 5.1, "centre_eV": -2.71, "lower_mark_eV": -6.1, "upper_mark_eV": -0.5}}, "shares_within_0.3_eV_of_the_valence_band_top_percent": {"O 2p": 97, "B 2p": 1, "the rest": 2}, "shares_within_0.3_eV_of_the_conduction_band_bottom_percent": {"O 2p": 2, "B 2p": 1, "the rest": 97}, "shares_of_the_highest_filled_state_percent": {"O 2p": 97, "B 2p": 1, "the rest": 2}, "shares_of_the_lowest_empty_state_percent": {"the rest": 100}}, "ground_state": {"method": "r²SCAN", "program": "our DFT code", "energy_above_hull_meV_per_atom": 0, "magnetic_order": "none"}, "notes_on_the_results": {"notes": ["The rest of the states lies in shells that aren't named, such as most elements' outer s, or in no orbital, as between the atoms. At the conduction-band bottom it is so large that the named shells are a poor description. Most metals' empty p shells aren't projected on, so their neighbours' counts and shares take in part of that weight."]}, "run_times": {"this_property": ["Our DFT code, r²SCAN single point with density of states (36 atoms, 72 k-points, 630-point k-mesh for the density of states): 39 s on 16 vCPUs (AMD EPYC)."]}}